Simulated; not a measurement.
{"formula": "TaCo2Pd", "space_group": "P4/mmm", "property": "relaxed structure and formation energy", "method": {"name": "r²SCAN", "program": "dft", "known_error": "On magnetic metals in our tests, it missed measured formation enthalpies by 0.08 eV per atom and volumes by 2% on average. Its competing phases and elements may have used any of our builds. Put on one zero, their energies agreed within 0.13 meV per atom in nine of ten, but about one magnetic run in fifty ended in another state."}, "notes": ["A learned potential took the relaxation's first steps, and DFT finished it. No distortion of lower symmetry was looked for, except any that an order of spins or orbitals brings, so the crystal may be unstable against one.", "The values with spin–orbit coupling rest on a further run, with no atom moved and the spins started along c. All the others leave it out.", "The hull is built from a list of measured and predicted phases of these elements, in the same method. Most of those were relaxed by a learned potential and then loosely by DFT, which in a few left the potential's cell as it was.", "In our tests the cohesive energies of 22 transition metals missed by 0.4 eV per atom on average, and a compound carries its elements' errors in proportion.", "The states at the Fermi level are averaged over about 0.1 eV.", "Our list of phases has no other structure of this formula, so none was compared.", "r²SCAN puts the magnetic metals Cr, Fe and Co too low in energy beside many of their compounds, so one that has been made can seem unstable, most of all where that element is among its competing phases. In our tests, the formation energies of CoSb, Co₂P, Zr₂Co, HfCo₂, FeGe, FeSi and Cr₃Si lay about 0.1 to 0.2 eV per atom above measured ones, but those of Pt's alloys with Cr or Fe (CrPt₃, FePt, FePt₃ and Fe₃Pt) lay about as far below.", "r²SCAN can give a metal moments that are too large, or that the real one lacks, and can choose the wrong order."], "values": {"formation_energy_eV_per_atom": -0.142, "energy_above_hull_meV_per_atom": 87, "cohesive_energy_eV_per_atom": 5.52, "band_gap_eV": 0.0, "states_at_fermi_level_per_eV_per_atom": 0.25, "unenhanced_sommerfeld_coefficient_mJ_per_K2_per_mol_of_atoms": 0.58, "density_g_per_cm3": 12.97, "volume_Å3_per_atom": 12.97, "magnetic_order": "ferromagnetic", "kind_of_order_is_decided_in_this_method": true, "net_moment_μB_per_formula_unit": 0.89, "formation_energy_with_spin_orbit_eV_per_atom": -0.147, "band_gap_with_spin_orbit_eV": 0.0, "states_at_fermi_level_with_spin_orbit_per_eV_per_atom": 0.25, "dimensions_of_bonding": 3, "is_polar": false, "nearest_neighbours_Å": {"Co–Pd": 2.61, "Ta–Co": 2.61}, "neighbours": {"Ta": "8 Co at 2.61 Å and 4 Pd at 2.69 Å [cuboctahedron]", "Co": "4 Ta at 2.61 Å, 4 Pd at 2.61 Å and 4 Co at 2.69 Å [cuboctahedron]", "Pd": "8 Co at 2.61 Å and 4 Ta at 2.69 Å [cuboctahedron]"}, "shortest_distances_of_other_pairs_Å": {"Ta–Ta": 3.58, "Pd–Pd": 3.58}, "lowest_mixture_of_other_formulas": [{"formula": "TaCo", "space_group": "Pm-3m", "share_of_atoms": 0.333, "formation_energy_eV_per_atom": -0.207, "structure_is_from": "the Materials Project"}, {"formula": "TaPd3", "space_group": "I4/mmm", "share_of_atoms": 0.333, "formation_energy_eV_per_atom": -0.481, "structure_is_from": "the Materials Project"}, {"formula": "Co", "share_of_atoms": 0.333}], "energy_above_that_mixture_meV_per_atom": 87}, "structure": {"cell": {"a": 3.807, "c": 3.58}, "sites": [["Ta", "1a", 0, 0, 0], ["Co", "2e", 0, 0.5, 0.5], ["Pd", "1c", 0.5, 0.5, 0]], "relaxed_in": "r²SCAN", "before_relaxation": {"source": "a calculated one from the Alexandria database", "space_group": "P4/mmm", "cell": {"a": 3.842, "c": 3.597}, "sites": [["Ta", "1a", 0, 0, 0], ["Co", "2e", 0, 0.5, 0.5], ["Pd", "1c", 0.5, 0.5, 0]]}}, "notes_on_the_results": {"notes": ["The formation energy is relative to bcc Ta, ferromagnetic fcc Co (lower in r²SCAN than its usual form) and fcc Pd (ferromagnetic in r²SCAN, unlike the real metal; the moments lower that metal by about 10 meV per Pd atom)."]}, "run_times": {"relaxation_and_ground_state": ["The learned potential PET-OMat, first guess at the structure, which DFT may not use (4 atoms): 9 s on 4 vCPUs (AMD EPYC).", "r²SCAN single point, 10 runs: from 5 s (4 atoms, 800 k-points, light settings) to 45 s (8 atoms, 400 k-points, spin-polarised, light settings) on 4 vCPUs (Intel Xeon), summing to 3.1 min.", "r²SCAN single point, 3 runs (8 atoms, spin-polarised): from 16 s (880 k-points) to 33 s (432 k-points, light settings) on 16 vCPUs, summing to 79 s.", "r²SCAN relaxation (4 atoms, 686 k-points, spin-polarised, 5 steps): 20 s on 4 vCPUs (Intel Xeon).", "r²SCAN relaxation, 3 runs (spin-polarised): from 20 s (8 atoms, 392 k-points, 6 steps) to 28 s (8 atoms, 350 k-points, 6 steps) on 16 vCPUs (Intel Xeon), summing to 72 s.", "r²SCAN single point with band energies (4 atoms, 4,056 k-points, bands at 356 k-points, spin-polarised): 11 s on 16 vCPUs (Intel Xeon).", "r²SCAN single point with density of states (4 atoms, 2,662 k-points, spin-polarised): 36 s on 4 vCPUs (Intel Xeon).", "r²SCAN+SOC single point with density of states (4 atoms, 2,662 k-points): 15 s on 16 vCPUs (AMD EPYC).", "Together these used 64 vCPU-minutes."]}}